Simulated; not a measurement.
{"film": "amorphous In–Ga–Zn oxide (In:Ga:Zn = 1:1:4)", "defect": "one H in an oxygen vacancy", "method": "Plane-wave PAW DFT in VASP 6.6.1, with the potentials In_d, Ga_d_GW, Zn, O and H, at 450 eV, in a periodic amorphous cell of about 72 metal atoms, made self-consistent at the one k-point (¼, ¼, ¼). Each run begins with a rough one in PBEsol, which in a charged cell gives a BRMIX warning, as it starts from neutral atoms. Every run is a single point at a structure that r²SCAN relaxed in our DFT code, in a cell that a learned potential had quenched. A defect's structure is a minimum from a search about one site. It needn't be the lowest there, nor its charge the stable one. The cell has one defect for about 100 O, and a uniform background cancels any charge. Its O are matched to the perfect film's by the least movement, which also names any vacant site, and a distance from the defect is from the nearest of that site and its H. r²SCAN and LAK are meta-GGAs, and HSE06 is a screened hybrid. A shift is a core electron's binding energy, as XPS sees it, less its element's mean in the perfect cell. An initial-state shift has no hole, and is that of the depth of r²SCAN's 1s level, for the metals too. A shift with the hole comes from the cost in total energy of taking an electron from one atom's O 1s, In 3d, Ga 2p or Zn 2p shell and out of the cell, while the valence electrons relax, without spin, and the atoms and the other core electrons are held. That cost less the 1s level's depth is set against its mean over eight O, or two atoms of that metal, drawn at random from the perfect cell, and the difference is added to the initial-state shift. A defect's cell is aligned with the perfect one on the levels of the half of the atoms that lie furthest from the defect. The atoms described are any hydroxyl's O, the nearest metal to any H on metal and, where electrons are trapped, the nearby metal or pair of metals whose spheres gain most s electrons in r²SCAN. Beside an H, those must also match the metals that hold the electrons in our DFT code. If that leaves no O or no metal, the most changed one is added, which is that within 4 Å whose 1s level the defect moves most, up or down. In, Ga and Zn count as bonded to O within 2.65, 2.35 and 2.5 Å, and to H within 2.45, 2.2 and 2.25, and H to O within 1.3.", "film's_making": "The film is modelled by 6 cubic, periodic and stoichiometric cells of 156 atoms, with no surface and no hydrogen of their own. A learned potential cooled each from a melt, at 10 K/ps from 1,900 to 700 K, at no pressure. 2 more of this film's cells were dropped for beginning to crystallise. r²SCAN relaxed the cells to zero pressure, though a cube keeps a shear stress of about 1 GPa, and aged them: it put a vacancy (neutral, and +2) or a proton at each O, or a hydride beside each metal atom, relaxed, undid that and relaxed again, and kept any form that was over 0.04 eV lower with no O–O or metal–metal bond. A wider search can still find lower ones. A sputtered or ALD film isn't made so, and its structure may differ.", "known_errors": "An initial-state shift can have the wrong sign beside a defect: in our first 450 or so defects, r²SCAN's hole added 0.4 to 1.0 eV at a hydroxyl, and took 0.3 to 1.0 eV from a metal with trapped electrons, 0.2 ± 0.1 from a hydride's metal and 0.1 ± 0.2 from an O beside a vacancy. Beside a charged defect that was alone, with no free carriers, the shifts would be roughly 0.2 eV higher for each positive charge and lower for each negative one, which can be 100% of them, and that isn't added. The few drawn atoms leave the zero of the shifts with a hole unsure by about 0.04 eV, or 8% of a shift of 0.5 eV. In five defects' cells, a cutoff of 600 eV or four k-points moved r²SCAN's shifts by at most 0.01 eV, or 2% of their mean size. Between gases, such shifts were within about 5% of those of PySCF with all electrons, though each metal had only two or three gases. No larger cell was tried, and no second code has repeated a film.", "lab_check": "Against hydroxyls' measured O 1s shifts in eight crystalline hydroxides and oxyhydroxides, r²SCAN's were 14% (0.16 eV) off on average, mostly too small, which passes our bar of 25%. LAK's and HSE06's were 12% off. In amorphous InGaZnO₄, ZnGa₂O₄ and ZnAl₂O₄, seven separations of O 1s from a metal's line, less the same in that metal's own oxide, were 92% (0.23 eV) off in r²SCAN, which misses that bar, though the sources themselves scatter by 0.1 to 0.3 eV. The shifts of metal–metal bonds in GaSe and InSe had the right sign and were 33% too small, but are too few for a test. No shift at a vacancy or a hydride was checked.", "series": "XPS shifts: single H atoms in oxygen vacancies in amorphous In–Ga–Zn oxide (In:Ga:Zn = 1:1:4)", "cell": {"name": "cell 4, site 130, from a later search", "atoms_with_no_defect": "In12 Ga12 Zn48 O84", "side_Å": 12.52, "film's_density_g/cm³": 5.7}, "charge": "−1", "hydrogen_is": "H on metal", "metals_about_the_vacant_site_in_the_perfect_film": "InZn2", "atoms_within_4_Å_of_the_defect_or_described_below,_by_their_numbers_in_this_cell,_xyz_in_Å": "the vacant site: -2.30 1.47 1.24; H 155: 0.00 0.00 0.00; In 2: -2.44 0.30 2.10; Zn 37: -0.68 1.22 -0.78; Zn 29: 1.29 0.05 1.12; Zn 42: -2.47 3.00 1.99; O 116: -0.15 -0.12 2.56; O 141: 2.23 -1.53 0.33; O 84: -2.15 0.42 -1.72; O 88: 0.10 -1.41 -2.49; O 113: 2.59 1.27 0.17; O 107: -0.97 3.33 3.18; O 127: 0.11 2.94 -0.66; O 126: -2.53 -1.56 0.98; O 86: -3.93 2.91 3.40; Ga 23: -3.01 -0.86 -0.69; Zn 53: -0.33 1.54 3.66; O 120: -4.49 -0.12 2.86; O 134: -2.97 3.65 -0.98; Zn 27: -1.10 -2.87 0.87; O 145: -2.03 0.83 4.42; O 85: -4.70 -0.18 -0.40; Zn 70: -5.70 0.16 1.29; O 137: -3.16 5.00 1.57; O 96: -0.09 -3.67 -0.53; O 92: 0.34 -2.96 2.35; In 10: -4.17 1.16 4.58; Ga 18: 1.37 -0.62 -3.54; In 9: 3.75 -0.25 -0.84; Ga 22: 0.71 -3.15 -2.12; Ga 17: 2.00 -3.04 1.30; O 97: -2.53 -2.37 -1.74; O 72: 2.73 0.42 2.75; Ga 19: -0.28 -1.66 3.56; Ga 13: -4.06 4.75 -0.06; In 6: 2.11 3.36 -0.27", "about_this_form": ["Its H is bonded as at charge +1, and metals nearby trap the two further electrons. Except in Ga-rich films with no In, such forms nearly always lie over their site's form at +1 in HSE06, even with the Fermi level at the conduction edge."], "atoms": [{"line": "O 1s of atom 116", "is": "the most changed O within 4 Å", "neighbours_(and_how_many_O_each_metal_has)": "Ga at 1.84 Å (4 O), Zn at 2.00 Å (4 O), Zn at 2.05 Å (4 O), In at 2.37 Å (4 O)", "from_the_defect_Å": 2.57, "in_the_perfect_film": "Ga at 1.87 Å (4 O), Zn at 1.96 Å (4 O), Zn at 2.04 Å (4 O), In at 2.33 Å (6 O)", "moved_from_there_Å": 0.11, "initial-state_shift_in_r²SCAN_eV": 0.24, "of_which_the_change_from_the_perfect_film_eV": -0.5, "shift_with_the_hole_eV": {"r²SCAN": 0.18, "LAK": 0.18, "HSE06": 0.18}}, {"line": "Zn 2p of atom 37", "is": "the nearest metal to an H on metal", "neighbours": "O at 1.90 and 1.92 Å; H at 1.60 Å; nearest metal Zn at 2.98 Å", "from_the_defect_Å": 1.6, "in_the_perfect_film": "O at 1.91, 1.93, 1.96 and 2.23 Å; nearest metal In at 3.00 Å", "moved_from_there_Å": 1.12, "initial-state_shift_in_r²SCAN_eV": 0.8, "of_which_the_change_from_the_perfect_film_eV": 0.99, "shift_with_the_hole_eV": {"r²SCAN": 0.39, "LAK": 0.33, "HSE06": 0.37}}, {"line": "In 3d of atom 2", "is": "a metal with a share of the trapped electrons", "neighbours": "O at 2.18, 2.22, 2.37 and 2.41 Å; nearest metal Zn at 2.70 Å", "from_the_defect_Å": 1.45, "in_the_perfect_film": "O at 2.07, 2.10, 2.12, 2.21, 2.30 and 2.33 Å; nearest metal Zn at 2.97 Å", "moved_from_there_Å": 0.61, "s_electrons_gained_in_r²SCAN": 0.2, "initial-state_shift_in_r²SCAN_eV": 0.39, "of_which_the_change_from_the_perfect_film_eV": 0.48, "shift_with_the_hole_eV": {"r²SCAN": -0.21, "LAK": -0.19, "HSE06": -0.26}}], "other_atoms_within_4_Å": {"columns": "the atom (and its neighbours), its distance from the defect in Å, its initial-state shift in r²SCAN, and the change in that from the perfect film, in eV", "rows": ["Zn 29 (4 O and 1 H, was 4 O) 1.71 0.07 -0.23", "Zn 42 (3 O, was 4 O) 1.71 0.64 0.79", "O 141 (InGaZn) 2.72 -0.34 -0.18", "O 84 (InGaZn) 2.79 -0.25 0.20", "O 88 (InGa2) 2.86 -0.06 0.05", "O 113 (In2Zn2) 2.89 -0.30 -0.21", "O 107 (Zn4) 3.00 -0.14 -0.04", "O 127 (In2Zn) 3.01 -0.08 0.17", "O 126 (InGaZn2) 3.05 0.60 -0.14", "O 86 (InZn3) 3.07 -0.36 -0.01", "Ga 23 (4 O) 3.11 0.19 0.10", "Zn 53 (4 O) 3.12 -0.20 -0.16", "O 120 (In2Zn2) 3.15 0.03 -0.22", "O 134 (InGaZn, was InGaZn2) 3.19 -0.13 -0.29", "Zn 27 (4 O) 3.20 0.62 -0.05", "O 145 (In3Zn) 3.25 -0.27 -0.33", "O 85 (InGaZn) 3.34 0.12 0.01", "Zn 70 (4 O) 3.64 0.14 -0.05", "O 137 (Ga2Zn2) 3.65 0.59 -0.11", "O 96 (InGaZn2) 3.71 -0.17 0.01", "O 92 (Ga2Zn2) 3.80 1.30 -0.12", "In 10 (6 O) 3.84 -0.35 -0.06", "Ga 18 (4 O) 3.85 -0.49 0.04", "In 9 (6 O) 3.85 0.02 -0.07", "Ga 22 (4 O) 3.86 -0.20 0.03", "Ga 17 (4 O) 3.86 0.42 -0.03", "O 97 (In2GaZn) 3.88 -0.13 0.06", "O 72 (GaZn3) 3.90 0.15 -0.12", "Ga 19 (4 O) 3.94 0.39 -0.38", "Ga 13 (4 O) 3.96 -0.01 -0.14", "In 6 (5 O) 3.97 0.11 -0.03"]}, "initial-state_shifts_in_r²SCAN_of_the_cell's_83_O": {"mean_change_from_the_perfect_film_of_the_18_within_4_Å_eV": -0.1, "greatest_eV": {"here": 1.3, "at_the_same_sites_in_the_perfect_film": 1.42}, "number_over_+0.8_eV": {"here": 3, "at_the_same_sites_in_the_perfect_film": 3}}, "rough_addition_to_the_shifts_beside_the_defect_if_it_were_alone,_with_no_background_or_free_carriers,_as_a_point_charge_in_the_film's_calculated_static_permittivity_eV": -0.22, "mean_seconds_for_one_hole_on_16_vCPUs,_with_the_last_two_starting_from_r²SCAN's_orbitals": {"the start in PBEsol": 211, "r²SCAN": 325, "LAK": 377, "HSE06": 2393}, "run_times": ["r²SCAN ground state, with core levels and field gradients, in VASP, 2 runs (156 atoms): 424 to 666 s each on 16 vCPUs (AMD EPYC).", "single points with a core hole in r²SCAN, then LAK, then HSE06, in VASP, 3 runs (156 atoms): 2,815 to 4,265 s each on 16 vCPUs (AMD EPYC, Intel Xeon).", "LAK ground state, with core levels and field gradients, in VASP (156 atoms): 592 s on 16 vCPUs (Intel Xeon).", "HSE06 ground state, with core levels and field gradients, in VASP (156 atoms): 3,366 s on 16 vCPUs (AMD EPYC)."]}